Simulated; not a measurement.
{"step": "cyclo[C(CH2)CCHCHCH]* → cyclo[C(CH)CCHCHCH]* + H*", "face": "PtSi(011)", "about": "Part of a network of reactions for the thermal atomic layer deposition of PtSi on itself. The slab was cut from the crystal at rev-vdW-DF2's lattice (a = 5.657, b = 3.626, c = 5.967 Å), and is 8.2 Å thick, with its lowest 50% of atoms held and Si outermost. In rev-vdW-DF2 it had the lowest surface energy of 37 endings of 9 low-index faces that aren't polar, each in its smallest cell, at chemical potentials midway between those of the film's equilibria with its two neighbouring solids. In rev-vdW-DF2's tests of this slab with Cl, CO and an adatom, a finer k-mesh than the energies' moved an energy of adsorption by up to 0.02 eV (1.4%), and more held layers by 0.11 eV (9.7%), where the percentages are of those energies' mean size.", "method": "Plane-wave PAW DFT in our DFT code. rev-vdW-DF2 made the structures and vibrations, from starts that learned potentials proposed, and r²SCAN+rVV10, optB88-vdW and RPBE are single points on those structures. optB88-vdW is close kin to rev-vdW-DF2, so their agreement shows little, and RPBE has no dispersion, so it binds large fragments too weakly. A star marks what is adsorbed. Each fragment is alone in its cell on a clean face, where a film that grows is crowded and rough. Energies are electronic, with no zero-point energy unless they say so. The slab is Pt48Si48, with its lowest 48 atoms held, in a cell of 1.58 nm² by 27.5 Å, with a dipole correction. Its k-mesh is 2×2 shifted for structures and 2×2 shifted for energies, which are extrapolated from a Gaussian smearing of 0.2 eV. Each energy had a search for lower electronic states. rev-vdW-DF2's also tested for a magnet, and the other methods have spin only where it found one. Wavenumbers are with the slab held still, so by the reduced mass the stretch of a bond to one of its atoms is too low, by up to about half where that atom is much the lighter. Reactants and products are each at their lowest found, and apart, from runs that aren't among those timed here. Atoms count as bonded within 1.22 times the sum of their covalent radii plus 0.1 Å, and hollows of different stacking aren't told apart.", "search": "The learned potential PET-MAD began 18 scans and 40 guesses with the bonds half made, and refined the lowest, which it also tried at 24 other places. Another learned potential climbed from 32 copies of the lowest tops. DFT tried 3 of the lowest paths, and a lower one may exist. Moves between sites and conformers are taken to be faster than the step. One calculator jumped between all these structures, which is the likely cause of any warning on its trajectory's energy.", "known_errors": ["Against 15 barriers of small molecules on Ru, Rh, Ir and NiAl, derived from measurements (three are those of functionals that match molecular beams, one of them RPBE), the mean absolute error was 0.41 eV (46% of the mean size) in rev-vdW-DF2, 0.50 (55%) in r²SCAN+rVV10, 0.35 (39%) in optB88-vdW and 0.16 (18%) in RPBE. On average rev-vdW-DF2 put the 7 from the gas 0.56 eV (77%) too low, the 5 splittings on the surface 0.29 eV (31%) too low and the 3 recombinations 0.28 eV (22%) too high. In rev-vdW-DF2, 29 differences between them of over 0.2 eV (0.87 on average) were 58% off, and 86% had the right sign. So rev-vdW-DF2 missed our pass mark (0.2 eV and 25%, with differences under 50% off and 85% right in sign). RPBE met it. Trends between faces are barely tested. No measured case had a halogen, a precursor or a large ligand, or was on Mo or a silicide.", "A random 162 steps were searched again on PET-MAD alone, about three times as hard and from another seed. In rev-vdW-DF2 its top was over 0.1 eV lower (about 14% of a typical barrier) in 24, and that much higher in 11. Only 10 of the lower ones were converged saddles that lead to the products, and those were at most 0.5 eV lower.", "As a test of the program alone, VASP made r²SCAN+rVV10 single points on the same structures for 1099 steps of smaller fragments without spin. Its barriers differed from our DFT code's by a mean 0.004 eV (0.6% of their mean size), and by at most 0.03."], "outcome": "The top is a saddle that was converged on DFT's forces, with a negative curvature along its mode. DFT relaxations from its two sides gave the structures before and after it. Those could stop at 0.05 eV/Å, so either may be a shelf and no true minimum.", "top_above_the_reactants_eV": {"rev-vdW-DF2": 1.32, "r²SCAN+rVV10": 1.38, "optB88-vdW": 1.34, "RPBE": 1.12, "range": "0.26 eV, 20% of their mean size (0.06 eV without RPBE)"}, "reaction_energy_eV": {"rev-vdW-DF2": -0.11, "r²SCAN+rVV10": -0.25, "optB88-vdW": -0.16, "RPBE": -0.44, "range": "0.33 eV, 138% of their mean size (0.14 eV without RPBE)", "signs": "agree"}, "rates": {"about": "By transition-state theory, at kT/h over the highest in free energy of the top and the two sides, with no tunnelling, diffusion or count of equivalent paths. Where two fragments meet, a constant is per site, and is to be multiplied by both coverages. The adsorbate's atoms vibrate harmonically on a rigid slab, with imaginary modes and those under 50 cm⁻¹ raised to that, which understates the entropy of what is loosely bound.", "°C": [200, 300, 400], "forward": {"rev-vdW-DF2_zero_point_change_to_the_top_eV": -0.17, "rev-vdW-DF2_prefactor_over_the_top_at_300_°C_per_s": "7.9e+12", "log10_rate_constant_per_s": {"rev-vdW-DF2": [0.6, 2.8, 4.4], "r²SCAN+rVV10": [-0.1, 2.2, 3.9], "optB88-vdW": [0.3, 2.6, 4.2], "RPBE": [2.7, 4.5, 5.8], "range": [2.8, 2.3, 1.9], "range_without_RPBE": [0.7, 0.6, 0.5]}}, "backward": {"rev-vdW-DF2_zero_point_change_to_the_top_eV": -0.09, "rev-vdW-DF2_prefactor_over_the_top_at_300_°C_per_s": "6.3e+12", "log10_rate_constant_per_s": {"rev-vdW-DF2": [-1.5, 1.0, 2.8], "r²SCAN+rVV10": [-3.6, -0.7, 1.3], "optB88-vdW": [-2.3, 0.4, 2.3], "RPBE": [-2.9, -0.1, 1.9], "range": [2.1, 1.7, 1.5], "range_without_RPBE": [2.1, 1.7, 1.5]}}}, "in_rev-vdW-DF2": {"apart": {"cyclo[C(CH2)CCHCHCH]*": "C to 1 Si; C to 1 Pt and 1 Si", "cyclo[C(CH)CCHCHCH]*": "C to 1 Si (×2)", "H*": "H to 1 Si"}, "along_the_path": {"before": {"eV_against_the_top_on_the_structures_mesh": -1.15, "parting_C1–H3_Å": 1.1, "bonded": "C to 1 Si (×2)"}, "top": {"eV_against_the_top_on_the_structures_mesh": 0.0, "parting_C1–H3_Å": 1.53, "bonded": "C to 1 Si (×2); H to 1 Pt"}, "after": {"eV_against_the_top_on_the_structures_mesh": -0.61, "parting_C1–H3_Å": 3.02, "bonded": "C to 1 Si (×2); H to 1 Pt"}}, "at_the_top": {"bonds_to_the_slab_Å": {"C1–Si(s)": [1.87], "H3–Pt(s)": [1.95], "C5–Si(s)": [1.83]}, "own_bonds_Å": {"C1–C4": 1.41, "C4–C5": 1.48, "C5–C6": 1.4, "C6–C8": 1.43, "C4–C10": 1.44, "C8–C10": 1.38}, "bader_charge_e": -1.46, "bader_charges_e": {"C1": -0.72, "C4": -0.0, "C5": -0.8, "C6": -0.03, "C8": -0.03, "C10": -0.04}, "work_function_eV": {"clean": 5.07, "with_it": 4.83}, "d_band_centre_of_the_bonded_atoms_when_clean_eV": -3.52, "largest_move_of_a_slab_atom_Å": 0.24, "wavenumbers_cm-1": "1119i 44 124 140 195 251 324 345 541 591 635 681 723 749 788 818 883 971 979 1038 1054 1089 1100 1194 1233 1305 1334 1426 1467 3010 3107 3118 3142", "structure_Å": "C1 0.00 0.00 1.65; H2 0.25 0.81 2.34; H3 1.29 0.09 0.83; C4 -0.27 -1.25 2.24; C5 -0.86 -2.49 1.68; C6 -0.88 -3.42 2.72; H7 -1.27 -4.44 2.64; C8 -0.32 -2.85 3.90; H9 -0.22 -3.35 4.86; C10 0.05 -1.55 3.61; H11 0.51 -0.83 4.30; Si(s) -0.40 0.46 -0.12; Pt(s) 1.94 0.75 -0.87; Si(s) -1.46 -2.76 -0.03"}}, "run_times": ["a search for a fragment's poses with the learned potential PET-MAD (107 atoms): 1,033 s on 16 vCPUs (AMD EPYC).", "a search for a step's saddles with the learned potential PET-MAD (107 atoms): 626 s on 16 vCPUs (Intel Xeon).", "rev-vdW-DF2 search for a saddle and its ends in our DFT code, with the learned potential PET-MAD choosing the steps, 2 runs (107 atoms): 782 to 1,234 s each on 16 vCPUs (AMD EPYC, Intel Xeon).", "rev-vdW-DF2 relaxation of a slab in our DFT code (96 atoms): 43 s on 16 vCPUs (AMD EPYC).", "rev-vdW-DF2 single point on a slab in our DFT code, with a search for lower electronic states, 3 runs (96 to 107 atoms): 36 to 524 s each on 16 vCPUs (AMD EPYC, Intel Xeon).", "r²SCAN+rVV10 single point on a slab in our DFT code, with a search for lower electronic states, 2 runs (96 to 107 atoms): 139 to 357 s each on 16 vCPUs (AMD EPYC).", "optB88-vdW single point on a slab in our DFT code, with a search for lower electronic states, 2 runs (96 to 107 atoms): 39 to 65 s each on 16 vCPUs (AMD EPYC).", "RPBE single point on a slab in our DFT code, with a search for lower electronic states, 2 runs (96 to 107 atoms): 25 to 79 s each on 16 vCPUs (AMD EPYC, Intel Xeon).", "searches for saddles and their ends with a learned potential, and not DFT (107 atoms): 16 s on one shared H100.", "rev-vdW-DF2 force constants of an adsorbate by finite differences in our DFT code, 2 runs (107 atoms): 627 to 817 s each on 16 vCPUs (AMD EPYC)."]}